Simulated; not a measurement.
{"formula": "LiYCuIn", "space_group": "F-43m", "property": "Bader charges", "method": {"name": "r²SCAN, with Bader's analysis of the density", "program": "our DFT code", "known_error": "In our tests on over 100 crystals, our DFT code's and VASP's mean charges of an element differed by 0.01 e in the median, and by about 0.3 e at most, in perchlorates, where our DFT code's match a calculation with all the electrons."}, "notes": ["A Bader charge is not an oxidation state: in a salt it's usually smaller, and in an alloy it also counts how the atoms share the space.", "Our own script averages the atoms' charges, and gives any maximum of the density on a bond between two like atoms of a non-metal or metalloid to those atoms.", "Electrons between the atoms, as in an electride, count as an atom's unless the density has a maximum there."], "values": {"mean_charges_e": {"Li": 0.83, "Y": 1.46, "Cu": -1.14, "In": -1.15}, "mean_basin_volumes_Å3": {"Li": 3.6, "Y": 17.1, "Cu": 22.0, "In": 30.9}}, "structure": {"cell": {"a": 6.652}, "sites": [["Li", "4a", 0, 0, 0], ["Y", "4c", 0.25, 0.25, 0.25], ["Cu", "4b", 0.5, 0.5, 0.5], ["In", "4d", 0.75, 0.75, 0.75]], "relaxed_in": "r²SCAN", "starting_structure": "a calculated one from the Open Quantum Materials Database"}, "ground_state": {"method": "r²SCAN", "program": "our DFT code", "energy_above_hull_meV_per_atom": 0, "magnetic_order": "none"}, "run_times": {"this_property": ["Our DFT code, r²SCAN single point with Bader charges (4 atoms, 14×14×14 k-mesh): 17 s on 4 vCPUs (Intel Xeon)."]}}